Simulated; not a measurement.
{"material": "amorphous As₂₉Te₅₆Se₁₅", "nominal_atomic_percent": {"As": 29.0, "Se": 15.0, "Te": 56.0}, "how_its_cells_were_made": "A learned potential (a NEP) cooled 6 melts of about 100 atoms (starting temperature 1200 K) at 0.7 K/ps, under 0.3 GPa, and another, PET-MAD, annealed them. VASP, in r²SCAN+rVV10 without spin, then relaxed each glass's atoms and volume at 0 K. The melts were cooled under a load, which was chosen to bring six trial glasses near their measured densities. So fast a quench leaves more disorder than a real glass has, and the composition may really crystallise or unmix.", "cells": 6, "density": {"method": "The volume that VASP's r²SCAN+rVV10 gave after the learned potential's quench.", "known_error": "It was about 4% under the measured density in 32 chalcogenide glasses and films.", "g_per_cm3": 5.28}, "thermal_conductivity": {"method": "Calculated by the harmonic theory of Allen and Feldman, in r²SCAN+rVV10 without spin, by our plane-wave PAW DFT code. That relaxed each cell's atoms again at its volume, to 0.003 eV/Å, and found its force constants by perturbation theory, at 300 eV and Γ. They were interpolated to 4×4×4 wavevectors, with the long-ranged forces of the Born charges. Those forces are left out in cells 1, 2, 4 and 5, where the filled and empty levels at that k-point, which may be a defect's, lie within 0.5 eV, and the levels there are smeared by 0.05 eV. A mode's diffusivity sums its couplings to the others by the heat flux, and we gave that sum's delta function a Gaussian's standard deviation of 0.29 to 0.3 meV, which is four spacings of the lower half of the modes. The modes have Bose–Einstein statistics, and the structure is frozen at every temperature. Anharmonicity, the long free paths of sound waves, any electrons' heat and a film's interfaces are left out.", "known_error": "It usually reads low, and it failed its check on changes. For about 35 chalcogenide glasses and films at room temperature, it gave a median of about 0.75 of the measured value, and 0.6 to 1.15 for eight in ten. Most bulk selenides read about 0.7, as did Ge₂Sb₂Te₅, the best-measured film, while one laboratory's films and two Te-rich glasses mostly read high. It followed the changes among bulk Ge–Ga–Se glasses, but among like tellurides it did worse than assuming none. Other temperatures are unchecked, and many such glasses soften or crystallise below 600 K.", "numerical_tests": "In tests on about ten chalcogenide cells, another k-point moved the value at 300 K by up to 4%, and the recommended 500 eV by about 1% at most. Leaving out the Born charges' forces lowered it by 2 to 6%. VASP's force constants, with our own sum, gave 7% more in one cell. Twice the atoms moved GeSe₂'s by −1 ± 3%.", "cautions": ["Some of these results are doubtful; see the notes after them."], "at_300_k_w_per_m_k": 0.132, "its_standard_error_over_the_cells": 0.003, "by_cell_at_300_k_w_per_m_k": {"1": 0.131, "2": 0.137, "3": 0.127, "4": 0.13, "5": 0.141, "6": 0.124}, "thermal_diffusivity_at_300_k_mm2_per_s": 0.109, "by_temperature_w_per_m_k": {"100 K": 0.125, "150 K": 0.129, "200 K": 0.131, "250 K": 0.131, "300 K": 0.132, "400 K": 0.132, "500 K": 0.132, "600 K": 0.132}, "notes_on_the_results": {"cautions": ["In cells 2, 3 and 4, some interpolated modes away from Γ are imaginary, and are left out."]}}, "minimum_thermal_conductivity": {"method": "Cahill and Pohl's formula, for comparison, with the speeds of sound from Voigt's averages of VASP's r²SCAN+rVV10 elastic constants. For those a learned potential proposed how the ions follow a strain.", "known_error": "It reads high. For about 35 chalcogenides, the value at 300 K was a median 1.3 times the measured one, and 1.1 to 2.1 for eight in ten. Such cells' Young's moduli average about 14% under the measured ones, so the speeds are probably a little low.", "longitudinal_and_transverse_speeds_km_per_s": [2.16, 1.17], "at_300_k_w_per_m_k": 0.24, "at_high_temperature_w_per_m_k": 0.24}, "thermodynamics": {"method": "Our harmonic sums over the same r²SCAN+rVV10 modes of our DFT code, at constant volume.", "known_error": "They weren't checked against measurements. They leave out anharmonicity, expansion, the glass transition and the configurational entropy.", "heat_capacity_j_per_g_k": {"100 K": 0.187, "150 K": 0.211, "200 K": 0.221, "250 K": 0.227, "300 K": 0.23, "400 K": 0.233, "500 K": 0.235, "600 K": 0.235}, "vibrational_entropy_at_300_k_j_per_k_and_mole_of_atoms": 47.5, "zero_point_energy_mev_per_atom": 20.4}, "vibrations": {"method": "Our sums over the same harmonic r²SCAN+rVV10 modes and Allen–Feldman diffusivities of our DFT code, with the cells pooled. A participation ratio is 1 where all atoms share a mode's energy equally.", "known_error": "They weren't checked against measurements. In four cells of various glasses, VASP's wavenumbers agreed within about 5 cm⁻¹ (root mean square). So small a cell describes the lowest band poorly, and overstates a localised mode's participation ratio.", "columns": ["per cent of the modes", "their mean diffusivity in mm²/s", "per cent of the conductivity at 300 K", "their mean participation ratio at Γ", "per cent of the infrared intensity at Γ, by the Born charges of cells 3 and 6"], "by_wavenumber_per_cm": {"0 to 20": [3.9, 0.441, 16.4, 0.42, 0.9], "20 to 40": [12.4, 0.251, 29.6, 0.47, 4.5], "40 to 60": [15.1, 0.174, 24.8, 0.45, 7.6], "60 to 80": [13.7, 0.119, 15.3, 0.41, 8.9], "80 to 100": [11.0, 0.074, 7.7, 0.31, 11.4], "100 to 120": [6.0, 0.036, 2.1, 0.2, 5.6], "120 to 140": [4.8, 0.02, 0.9, 0.09, 12.9], "140 to 160": [4.5, 0.016, 0.6, 0.08, 8.1], "160 to 180": [6.2, 0.012, 0.7, 0.08, 6.8], "180 to 200": [7.5, 0.014, 0.9, 0.09, 11.7], "200 to 220": [5.8, 0.012, 0.6, 0.09, 8.4], "220 to 240": [4.7, 0.006, 0.2, 0.06, 6.8], "240 to 260": [2.8, 0.005, 0.1, 0.05, 4.0], "260 to 280": [1.4, 0.002, 0.0, 0.03, 2.3], "280 to 300": [0.1, 0.0, 0.0, 0.02, 0.0]}}, "run_times": ["r²SCAN+rVV10 relaxation, perturbation theory and Allen–Feldman sums in our DFT code, 4 runs (98 to 102 atoms): 1,007 to 3,159 s each on 16 vCPUs (AMD EPYC).", "r²SCAN+rVV10 relaxation, perturbation theory with a field and Allen–Feldman sums in our DFT code, 2 runs (98 to 102 atoms): 1,501 to 3,773 s each on 16 vCPUs (AMD EPYC)."]}